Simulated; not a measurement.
{"subject": "Diffusion of Y along the coincidence interface of Rh(111) with β-Si3N4(0001)", "series": ["Solutes and the host's own atoms diffusing along the coincidence interface of Rh(111) with β-Si3N4(0001), in which the moving element changes", "Diffusion of Y along interfaces of Rh (fcc), in which the liner or cap changes"], "method": "Plane-wave PAW r²SCAN, at a cutoff of 510 eV, with no spin–orbit coupling, zero-point energy, tunnelling or entropy. The periodic cell has 293 sites and one defect, 13.4 Å from its images. Its size is fixed, as are the atoms at its second interface, 10.7 Å away through the Rh and 12.0 Å on the other side. The perfect crystal's cell has 108 sites, and meshes that are about as dense. A learned potential proposed the defect's forms and the hops between them, some of several atoms at once, from 4.4 Å into the Rh, where heights are negative, to 1.0 Å beyond the interface. The guest wasn't tried on the sites of the Si3N4 or inside that, where it may lie lower. An optimiser of ours then relaxed on r²SCAN's forces the forms that might be lowest, and the forms and saddles of the lowest routes, aiming at 0.03 eV/Å, on 2 k-points and with a Gaussian smearing of 0.25 eV. Those runs had no spin. It passed by those of the host's hops that the potential, corrected by the case's DFT results, put about 0.3 eV or more under their route's top. Hops in which atoms pass from site to site in a ring round the cell were left out. Each relaxed hop was traced from end to end, in steps that move no atom by more than about 1 Å, so a short one may have no points but its ends and its top. No frequencies were calculated. Each energy is a single point on 19 k-points, with a search for lower electronic states, extrapolated from a smearing of 0.15 eV. There the program solves a few k-points and interpolates to the rest, and the search's trials take a coarser mesh. The other methods are such single points on r²SCAN's deciding structures, on 19 k-points, scaled to their own volume of Rh: PBEsol (480 eV, lengths × 0.9943) and RPBE (480 eV, lengths × 1.0142). Lengths, charges and moments are r²SCAN's. A route is a chain of hops that carries Y on without end, at least partly along the named direction, and its migration barrier is its highest point over that defect's lowest form. A guest and its vacancy or extra atom travel together, within about half the cell's width, so routes on which they part are left out. Each activation energy counts from the lowest state in its own cell, so where the interface binds the mover it can have a higher one than the crystal and still carry more. An activation energy adds the cost of forming that defect from the lowest state of Y in the same cell, with the host's atoms taken from or given to the perfect crystal.", "known_errors": "In random cases without a gap, a second search, twice as hard and on another potential, changed the easiest direction's value by 0.03 eV on average (2% of the mean value), and by over 0.1 eV in 4 of 32, and the other direction's by 0.02 eV on average (1% of the mean value), and by over 0.1 eV in 3 of 32. In tests, mostly of metals' grain boundaries, a new search in a cell of about twice the area changed the easiest direction's value by 0.15 eV on average (8% of the mean value), and by over 0.1 eV in 7 of 12, and the other direction's by 0.13 eV on average (6% of the mean value), and by over 0.1 eV in 3 of 11. One ordered boundary or interface at 0 K isn't a real one, which is more disordered and has many routes.", "lab_check": "This sort missed its lab check, of activation energies along wires' interfaces. Differences between liners or caps were off by 0.39 eV, or 128% of their measured size. Real liners and caps are often amorphous, and ours are crystals.", "clean_interface": {"method": "r²SCAN", "surface_cells_of_wire_and_partner": [25, 3], "angle_between_their_shortest_lattice_vectors_deg": 30.0, "wire_strain_percent": 0, "partner_principal_strains_percent": [2.0, 2.0], "wire_thickness_A": 10.7, "partner_thickness_A": 12.0, "wire_atoms_in_a_full_layer": 25, "wire_atoms_added_at_the_interface": 0, "wires_outer_layers": [{"atoms": 25, "spacing_from_the_partners_first_layer_A": 1.95}], "pairs_across_the_interface": {"Rh-N": {"shortest_A": 2.08, "within_2.56_A": {"pairs_per_nm2": 11.5, "mean_A": 2.2}}, "Rh-Si": {"shortest_A": 2.26, "within_3.04_A": {"pairs_per_nm2": 19.2, "mean_A": 2.67}}}, "work_of_separation_J_m2": 2.5, "work_of_parting_one_layer_within_the_wire_J_m2": 3.88, "found_by": "learned potentials' searches over translations and the number of the wire's atoms, with the lowest forms relaxed in r²SCAN. The orientation and termination were chosen, and the interface was kept sharp."}, "in_the_perfect_crystal": [{"defect": "Y on a site", "searched": {"PET-MAD": {"starts": 5, "forms": 1}, "r²SCAN": {"forms": 1}}, "forms": [{"form": "A", "Y": {"neighbours_A": {"Rh": [2.76, 2.76, 2.76, 2.76, 2.76, 2.76, 2.76, 2.76, 2.76, 2.76, 2.76, 2.76]}, "next_atom_beyond_those_A": 3.78, "Voronoi_volume_A3": 14.8, "from_the_nearest_Rh_site_A": 0.0, "Bader_charge_e": 1.58}, "over_the_lowest_form_eV": {"r²SCAN": 0.0}}], "lowest_form_over_the_lowest_state_of_Y_here_eV": {"r²SCAN": 0.0, "PBEsol": 0.0, "RPBE": 0.0}}, {"defect": "Y in place of Rh, with one Rh vacancy", "searched": {"PET-MAD": {"starts": 20, "forms": 4, "paths": 8}, "r²SCAN": {"forms": 2, "paths": 2}}, "forms": [{"form": "A", "Y": {"neighbours_A": {"Rh": [2.67, 2.67, 2.67, 2.67, 2.77, 2.77, 2.89, 2.89, 2.89, 2.89, 3.01]}, "next_atom_beyond_those_A": 3.52, "Voronoi_volume_A3": 16.8, "from_the_nearest_Rh_site_A": 0.33, "Bader_charge_e": 1.62}, "emptiest_Rh_site_before_it_was_emptied": {"neighbours_A": {"Rh": [2.69, 2.69, 2.69, 2.69, 2.69, 2.69, 2.69, 2.69, 2.69, 2.69, 2.69, 2.69]}, "next_atom_beyond_those_A": 3.8, "Voronoi_volume_A3": 13.7}, "nearest_atom_to_that_site_now_A": 2.36, "Y_to_that_A": 2.36, "over_the_lowest_form_eV": {"r²SCAN": 0.0}}, {"form": "B", "Y": {"neighbours_A": {"Rh": [2.75, 2.75, 2.75, 2.76, 2.76, 2.76, 2.76, 2.77, 2.77, 2.77, 2.78, 2.78]}, "next_atom_beyond_those_A": 3.77, "Voronoi_volume_A3": 14.9, "from_the_nearest_Rh_site_A": 0.02, "Bader_charge_e": 1.59}, "emptiest_Rh_site_before_it_was_emptied": {"neighbours_A": {"Rh": [2.69, 2.69, 2.69, 2.69, 2.69, 2.69, 2.69, 2.69, 2.69, 2.69, 2.69, 2.69]}, "next_atom_beyond_those_A": 3.8, "Voronoi_volume_A3": 13.7}, "nearest_atom_to_that_site_now_A": 2.59, "Y_to_that_A": 4.64, "over_the_lowest_form_eV": {"r²SCAN": 0.48}}], "lowest_form_over_the_lowest_state_of_Y_here_eV": {"r²SCAN": 1.33, "PBEsol": 1.53, "RPBE": 1.24}, "main_hops": [{"hop": 1, "between_forms": ["A", "A"], "atoms_that_move_A": [["Y", 2.03]], "Y_at_the_top": {"neighbours_A": {"Rh": [2.54, 2.54, 2.54, 2.54]}, "next_atom_beyond_those_A": 3.0, "Voronoi_volume_A3": 18.3, "Bader_charge_e": 1.64}, "top_over_its_two_ends_eV": {"r²SCAN": [0.45, 0.45]}, "top_over_the_lowest_form_eV": {"r²SCAN": 0.45}}, {"hop": 2, "between_forms": ["A", "B"], "atoms_that_move_A": [["Rh", 2.55]], "Rh_at_the_top": {"neighbours_A": {"Rh": [2.45, 2.47, 2.48, 2.48]}, "next_atom_beyond_those_A": 2.87, "Voronoi_volume_A3": 17.2, "Bader_charge_e": -0.01}, "top_over_its_two_ends_eV": {"r²SCAN": [1.8, 1.32]}, "top_over_the_lowest_form_eV": {"r²SCAN": 1.8}}], "lowest_route_in_any_direction": {"hops_in_a_repeat": 7, "repeat_A": 2.69, "highest_hop": 2, "migration_barrier_eV": {"r²SCAN": 1.8, "PBEsol": 1.94, "RPBE": 1.66}}}, {"defect": "Y as an interstitial, or on a site beside an interstitial Rh atom", "not_calculated": "The learned potential put this defect's forms, and any routes that it found, over 1 eV above another's."}], "at_the_interface": [{"defect": "Y on a site", "searched": {"PET-MAD": {"starts": 34, "forms": 18}, "r²SCAN": {"forms": 2}}, "forms": [{"form": "A", "Y": {"height_A": -0.18, "neighbours_A": {"N": [2.41, 2.47, 2.64], "Rh": [2.72, 2.74, 2.86, 2.88], "Si": [2.86, 2.95]}, "next_atom_beyond_those_A": 3.07, "Voronoi_volume_A3": 16.0, "from_the_nearest_Rh_site_A": 0.92, "Bader_charge_e": 1.82}, "over_the_lowest_form_eV": {"r²SCAN": 0.0}}], "lowest_form_over_the_lowest_state_of_Y_here_eV": {"r²SCAN": 0.0, "PBEsol": 0.0, "RPBE": 0.0}}, {"defect": "Y in place of Rh, with one Rh vacancy", "searched": {"PET-MAD": {"starts": 292, "forms": 249, "paths": 207}, "r²SCAN": {"forms": 13, "paths": 9, "further_tops_looked_at": 2}}, "forms": [{"form": "A", "Y": {"height_A": -0.28, "neighbours_A": {"N": [2.41, 2.51, 2.64], "Rh": [2.67, 2.86, 2.98], "Si": [2.91]}, "next_atom_beyond_those_A": 3.07, "Voronoi_volume_A3": 18.8, "from_the_nearest_Rh_site_A": 0.96, "Bader_charge_e": 1.89}, "emptiest_Rh_site_before_it_was_emptied": {"height_A": -1.03, "neighbours_A": {"Rh": [2.61, 2.64, 2.66, 2.66, 2.69, 2.69, 2.69, 2.71, 2.72], "Si": [2.94], "N": [3.04, 3.05]}, "next_atom_beyond_those_A": 3.53, "Voronoi_volume_A3": 15.2}, "nearest_atom_to_that_site_now_A": 2.26, "Y_to_that_A": 2.26, "over_the_lowest_form_eV": {"r²SCAN": 0.0}}, {"form": "B", "Y": {"height_A": -0.31, "neighbours_A": {"N": [2.37, 2.63, 2.66], "Rh": [2.68, 2.83, 2.99, 3.06], "Si": [3.01]}, "next_atom_beyond_those_A": 3.15, "Voronoi_volume_A3": 19.0, "from_the_nearest_Rh_site_A": 0.95, "Bader_charge_e": 1.89}, "emptiest_Rh_site_before_it_was_emptied": {"height_A": -1.03, "neighbours_A": {"Rh": [2.61, 2.64, 2.66, 2.66, 2.69, 2.69, 2.69, 2.71, 2.72], "Si": [2.94], "N": [3.04, 3.05]}, "next_atom_beyond_those_A": 3.53, "Voronoi_volume_A3": 15.2}, "nearest_atom_to_that_site_now_A": 2.22, "Y_to_that_A": 2.22, "over_the_lowest_form_eV": {"r²SCAN": 0.0}}, {"form": "C", "Y": {"height_A": -0.34, "neighbours_A": {"N": [2.4, 2.57, 2.82], "Rh": [2.71, 2.73, 2.79, 2.81, 3.07]}, "next_atom_beyond_those_A": 3.11, "Voronoi_volume_A3": 17.4, "from_the_nearest_Rh_site_A": 0.82, "Bader_charge_e": 1.84}, "emptiest_Rh_site_before_it_was_emptied": {"height_A": -0.85, "neighbours_A": {"N": [2.32, 2.78], "Si": [2.41, 2.8], "Rh": [2.55, 2.63, 2.66, 2.68, 2.71, 2.77, 2.85, 2.88, 2.94]}, "next_atom_beyond_those_A": 3.52, "Voronoi_volume_A3": 13.5}, "nearest_atom_to_that_site_now_A": 2.21, "Y_to_that_A": 2.21, "over_the_lowest_form_eV": {"r²SCAN": 0.08}}, {"form": "D", "Y": {"height_A": -0.72, "neighbours_A": {"N": [2.15]}, "next_atom_beyond_those_A": 2.74, "Voronoi_volume_A3": 17.9, "from_the_nearest_Rh_site_A": 0.24, "Bader_charge_e": 1.79}, "emptiest_Rh_site_before_it_was_emptied": {"height_A": -0.9, "neighbours_A": {"N": [2.47], "Si": [2.49], "Rh": [2.64, 2.64, 2.67, 2.71, 2.71, 2.73, 2.74, 2.78, 2.81]}, "next_atom_beyond_those_A": 3.33, "Voronoi_volume_A3": 15.0}, "nearest_atom_to_that_site_now_A": 2.52, "Y_to_that_A": 2.52, "over_the_lowest_form_eV": {"r²SCAN": 1.33}}, {"form": "E", "Y": {"height_A": -0.74, "neighbours_A": {"N": [2.21], "Rh": [2.61, 2.82, 2.86, 2.86, 2.93], "Si": [2.77]}, "next_atom_beyond_those_A": 3.04, "Voronoi_volume_A3": 18.2, "from_the_nearest_Rh_site_A": 0.47, "Bader_charge_e": 1.78}, "emptiest_Rh_site_before_it_was_emptied": {"height_A": -0.9, "neighbours_A": {"N": [2.08]}, "next_atom_beyond_those_A": 2.64, "Voronoi_volume_A3": 14.3}, "nearest_atom_to_that_site_now_A": 2.26, "Y_to_that_A": 2.26, "over_the_lowest_form_eV": {"r²SCAN": 2.01}}, {"form": "F", "Y": {"height_A": 1.18, "neighbours_A": {"N": [2.33, 2.33, 2.37, 2.61, 2.73, 2.75], "Si": [2.82, 2.9], "Rh": [2.9]}, "next_atom_beyond_those_A": 2.95, "Voronoi_volume_A3": 16.1, "from_the_nearest_Rh_site_A": 2.22, "Bader_charge_e": 1.93}, "emptiest_Rh_site_before_it_was_emptied": {"height_A": -0.9, "neighbours_A": {"N": [2.47], "Si": [2.49], "Rh": [2.64, 2.64, 2.67, 2.71, 2.71, 2.73, 2.74, 2.78, 2.81]}, "next_atom_beyond_those_A": 3.33, "Voronoi_volume_A3": 15.0}, "nearest_atom_to_that_site_now_A": 1.95, "Y_to_that_A": 2.22, "host_atoms_well_off_their_sites": 1, "over_the_lowest_form_eV": {"r²SCAN": 2.23}}, {"form": "G", "Y": {"height_A": -0.58, "neighbours_A": {"N": [2.26, 3.0], "Rh": [2.64, 2.67, 2.69, 2.81, 3.01, 3.04]}, "next_atom_beyond_those_A": 3.07, "Voronoi_volume_A3": 17.1, "from_the_nearest_Rh_site_A": 0.45, "Bader_charge_e": 1.74}, "emptiest_Rh_site_before_it_was_emptied": {"height_A": -1.17, "neighbours_A": {"Si": [2.26], "Rh": [2.57, 2.58, 2.63, 2.64, 2.65, 2.67, 2.67, 2.68, 2.88]}, "next_atom_beyond_those_A": 3.03, "Voronoi_volume_A3": 13.5}, "nearest_atom_to_that_site_now_A": 2.05, "Y_to_that_A": 2.68, "host_atoms_well_off_their_sites": 1, "over_the_lowest_form_eV": {"r²SCAN": 2.57}}], "lowest_form_over_the_lowest_state_of_Y_here_eV": {"r²SCAN": 0.33, "PBEsol": 0.47, "RPBE": 0.26}, "main_hops": [{"hop": 1, "between_forms": ["F", "E"], "atoms_that_move_A": [["Y", 2.14], ["Rh", 1.74]], "Y_at_the_top": {"height_A": 1.21, "neighbours_A": {"N": [2.31, 2.34, 2.41, 2.62, 2.69, 2.76], "Si": [2.84, 2.9]}, "next_atom_beyond_those_A": 2.94, "Voronoi_volume_A3": 16.0, "Bader_charge_e": 1.94, "moment_muB": -0.0}, "top": "A saddle that converged only to 0.23 eV/Å.", "top_over_its_two_ends_eV": {"r²SCAN": [0.27, 0.49]}, "top_over_the_lowest_form_eV": {"r²SCAN": 2.5}}, {"hop": 2, "between_forms": ["D", "G"], "atoms_that_move_A": [["Rh", 2.22]], "Rh_at_the_top": {"height_A": -0.74, "neighbours_A": {"N": [2.24], "Si": [2.36], "Rh": [2.56, 2.61], "Y": [2.58]}, "next_atom_beyond_those_A": 3.0, "Voronoi_volume_A3": 17.3, "Bader_charge_e": -0.32}, "top_over_its_two_ends_eV": {"r²SCAN": [1.32, 0.08]}, "top_over_the_lowest_form_eV": {"r²SCAN": 2.65}}, {"hop": 3, "between_forms": ["G", "one that isn't listed"], "atoms_that_move_A": [["Rh", 0.94]], "Rh_at_the_top": {"height_A": -0.67, "neighbours_A": {"N": [2.23], "Rh": [2.59, 2.75, 2.77, 2.89, 2.91], "Si": [2.64], "Y": [2.67]}, "next_atom_beyond_those_A": 3.02, "Voronoi_volume_A3": 16.8, "Bader_charge_e": -0.08}, "top_over_the_lowest_form_eV": {"r²SCAN": 2.65}}], "lowest_route_along_[-101]": {"hops_in_a_repeat": 27, "repeat_A": {"[-101]": 6.72, "[1-21]": 11.64}, "highest_hop": 3, "migration_barrier_eV": {"r²SCAN": 2.65, "PBEsol": 2.58, "RPBE": 2.43}}, "lowest_route_along_[1-21]": {"hops_in_a_repeat": 27, "repeat_A": {"[-101]": 6.72, "[1-21]": 11.64}, "highest_hop": 3, "migration_barrier_eV": {"r²SCAN": 2.65, "PBEsol": 2.58, "RPBE": 2.43}}}, {"defect": "Y as an interstitial, or on a site beside an interstitial Rh atom", "not_calculated": "The learned potential put this defect's forms, and any routes that it found, over 1 eV above another's."}], "result": {"in the perfect crystal": {"carried_in_r²SCAN_by": "Y in place of Rh, with one Rh vacancy", "activation_energy_eV": {"r²SCAN": 3.13, "PBEsol": 3.47, "RPBE": 2.9}}, "along [-101]": {"carried_in_r²SCAN_by": "Y in place of Rh, with one Rh vacancy", "activation_energy_eV": {"r²SCAN": 2.98, "PBEsol": 3.05, "RPBE": 2.69}}, "along [1-21]": {"carried_in_r²SCAN_by": "Y in place of Rh, with one Rh vacancy", "activation_energy_eV": {"r²SCAN": 2.98, "PBEsol": 3.05, "RPBE": 2.69}}, "segregation_energy_eV_negative_if_bound": {"r²SCAN": -2.63, "PBEsol": -2.64, "RPBE": -2.33}, "easiest_top_over_the_lowest_state_in_the_perfect_crystal_eV": {"r²SCAN": 0.35, "PBEsol": 0.41, "RPBE": 0.36}, "easiest_direction_less_the_perfect_crystal_eV": {"r²SCAN": -0.15, "PBEsol": -0.42, "RPBE": -0.21}, "agreement": "The methods agree on the sign. In r²SCAN, PBEsol and RPBE the activation energy is lower along the interface. They span 0.27 eV, or 64% of the largest.", "with_the_segregation_energy_counted": {"about": "That difference plus the segregation energy is the change in the activation energy of the flux of Y, while it's dilute and in equilibrium with the perfect crystal. A strongly bound one soon fills its sites, and then gains less.", "easiest_direction_less_the_perfect_crystal_eV": {"r²SCAN": -2.78, "PBEsol": -3.06, "RPBE": -2.54}, "agreement": "The methods agree on the sign. In r²SCAN, PBEsol and RPBE that flux has a lower activation energy along the interface. They span 0.52 eV, or 17% of the largest."}, "log10_rates": {"about": "The common logarithm of (kT/h) exp(−E/kT), per second, with that activation energy as E. The prefactor is assumed, and entropies and correlation are left out, so it may be off by a few powers of ten.", "at_100_C": {"easiest direction": {"r²SCAN": -27.4, "PBEsol": -28.3, "RPBE": -23.4, "spread": 4.9}, "perfect crystal": {"r²SCAN": -29.4, "PBEsol": -34.0, "RPBE": -26.3, "spread": 7.7}}, "at_400_C": {"easiest direction": {"r²SCAN": -9.2, "PBEsol": -9.7, "RPBE": -7.0, "spread": 2.7}, "perfect crystal": {"r²SCAN": -10.3, "PBEsol": -12.8, "RPBE": -8.6, "spread": 4.2}}}}, "structures": {"of": "Y in place of Rh, with one Rh vacancy, at the interface, relaxed in r²SCAN", "cell_A": [[13.4368, 0.0, 0.0], [-6.7184, 11.6366, 0.0], [0.0, 0.0, 22.7301]], "interface_at_z_A": 11.37, "symbols": "Si Si Si N N N N Si Si Si N N N N Si Si Si N N N N Si Si Si N N N N Si Si Si N N N N Si Si Si N N N N Rh Rh Rh Rh Rh Rh Rh Rh Rh Rh Rh Rh Rh Rh Rh Rh Rh Rh Rh Rh Rh Rh Rh Rh Rh Si Si Si N N N N Si Si Si N N N N Si Si Si N N N N Si Si Si N N N N Si Si Si N N N N Si Si Si N N N N Si Si Si N N N N Si Si Si N N N N Si Si Si N N N N Si Si Si N N N N Si Si Si N N N N Si Si Si N N N N Si Si Si N N N N Si Si Si N N N N Si Si Si N N N N Si Si Si N N N N Si Si Si N N N N Si Si Si N N N N Rh Rh Rh Rh Rh Rh Rh Rh Rh Rh Rh Rh Rh Rh Rh Rh Rh Rh Rh Rh Rh Rh Rh Rh Rh Rh Rh Rh Rh Rh Rh Rh Rh Rh Rh Rh Rh Rh Rh Rh Rh Rh Rh Rh Rh Rh Rh Rh Rh Rh Rh Rh Rh Rh Rh Rh Rh Rh Rh Rh Rh Rh Rh Rh Rh Rh Rh Rh Rh Rh Rh Rh Rh Rh Rh Rh Rh Rh Rh Rh Rh Rh Rh Rh Rh Rh Rh Rh Rh Rh Rh Rh Rh Rh Rh Rh Rh Rh Y", "lowest_form_A": [[5.54, 6.32, 21.01], [5.15, 9.35, 21.0], [2.75, 7.55, 20.96], [4.5, 7.74, 21.07], [11.21, 1.06, 20.9], [6.91, 1.42, 20.9], [2.03, 9.16, 20.9], [-1.2, 10.26, 21.0], [5.16, 1.6, 20.96], [-4.02, 11.43, 21.01], [-2.27, 11.63, 21.07], [4.49, 4.95, 20.89], [0.19, 5.29, 20.89], [2.04, 1.4, 20.89], [-1.2, 2.49, 20.96], [-1.53, 5.52, 21.01], [9.48, 3.67, 21.0], [-2.23, 3.91, 21.07], [-2.25, 8.87, 20.9], [6.88, 9.14, 20.9], [8.8, 5.27, 20.9], [7.87, 1.4, 22.33], [1.57, 10.0, 22.33], [10.71, 0.25, 22.33], [8.96, 0.0, 22.29], [2.17, 6.68, 22.28], [6.59, 6.1, 22.42], [4.6, 10.22, 22.42], [1.18, 5.32, 22.3], [1.52, 2.25, 22.3], [4.01, 4.08, 22.3], [2.24, 3.88, 22.2], [-4.73, 10.64, 22.42], [-0.17, 10.3, 22.42], [4.7, 2.54, 22.28], [7.78, 9.15, 22.37], [8.34, 6.04, 22.37], [-2.68, 8.09, 22.37], [-4.48, 7.76, 22.28], [9.01, 2.75, 22.42], [-0.16, 2.42, 22.28], [-1.86, 6.54, 22.42], [-5.71, 11.63, 1.37], [-0.47, 2.35, 1.54], [-1.8, 4.59, 1.66], [-3.11, 6.84, 1.65], [-4.36, 9.4, 1.65], [3.65, 0.03, 1.66], [2.27, 2.32, 1.72], [0.87, 4.64, 1.72], [-0.51, 6.89, 1.37], [-1.77, 9.26, 1.48], [-0.43, 11.61, 1.4], [4.92, 2.31, 1.54], [3.58, 4.69, 1.72], [2.26, 6.99, 1.54], [0.9, 9.22, 1.62], [8.96, 0.0, 1.68], [7.53, 2.38, 1.62], [6.22, 4.76, 1.37], [4.87, 7.02, 1.66], [3.6, 9.34, 1.4], [11.73, 0.05, 1.62], [10.27, 2.33, 1.4], [8.9, 4.66, 1.48], [7.47, 7.04, 1.65], [6.3, 9.36, 1.48], [5.56, 6.35, 12.31], [5.32, 9.47, 12.32], [2.8, 7.56, 12.35], [4.57, 7.84, 12.38], [11.23, 1.16, 12.36], [6.83, 1.16, 12.36], [2.12, 9.15, 12.35], [-1.22, 10.0, 12.35], [5.12, 1.48, 12.34], [-4.04, 11.35, 12.32], [-2.26, 11.46, 12.39], [4.47, 4.99, 12.27], [0.14, 5.25, 12.28], [2.08, 1.35, 12.28], [-1.19, 2.54, 12.34], [-1.58, 5.53, 12.31], [9.32, 3.63, 12.3], [11.08, 3.92, 12.38], [-2.3, 8.69, 12.34], [7.0, 9.18, 12.33], [8.59, 5.22, 12.25], [7.87, 1.37, 13.7], [1.55, 9.93, 13.76], [10.72, 0.21, 13.66], [8.94, -0.05, 13.56], [2.23, 6.68, 13.75], [6.49, 6.31, 13.77], [4.75, 10.27, 13.75], [1.2, 5.26, 13.67], [1.55, 2.26, 13.67], [3.98, 4.06, 13.66], [2.24, 3.86, 13.59], [-4.5, 10.55, 13.8], [-0.2, 10.08, 13.77], [4.7, 2.45, 13.73], [7.95, 9.13, 13.74], [8.2, 6.11, 13.7], [-2.78, 7.87, 13.75], [-4.5, 7.69, 13.7], [8.87, 2.8, 13.76], [-0.18, 2.48, 13.76], [-2.04, 6.31, 13.79], [5.5, 6.32, 15.19], [5.2, 9.36, 15.18], [2.73, 7.53, 15.19], [4.47, 7.74, 15.16], [11.18, 1.02, 15.16], [6.93, 1.39, 15.18], [2.02, 9.14, 15.21], [-1.22, 10.18, 15.19], [5.19, 1.59, 15.18], [-3.99, 11.43, 15.2], [4.48, -0.02, 15.16], [4.48, 4.88, 15.14], [0.23, 5.29, 15.15], [2.01, 1.4, 15.15], [-1.2, 2.43, 15.18], [-1.53, 5.45, 15.2], [9.43, 3.66, 15.18], [11.18, 3.84, 15.16], [-2.25, 8.76, 15.18], [6.94, 9.16, 15.18], [8.7, 5.26, 15.15], [7.92, 1.4, 16.61], [1.52, 10.01, 16.62], [10.7, 0.17, 16.6], [8.95, -0.02, 16.58], [2.23, 6.7, 16.62], [6.49, 6.3, 16.63], [4.71, 10.21, 16.62], [1.2, 5.28, 16.6], [1.53, 2.25, 16.59], [3.98, 4.05, 16.59], [2.24, 3.86, 16.58], [-4.5, 10.59, 16.64], [-0.23, 10.18, 16.63], [4.71, 2.45, 16.61], [7.92, 9.16, 16.62], [8.24, 6.13, 16.6], [-2.74, 7.92, 16.62], [-4.49, 7.74, 16.62], [8.94, 2.83, 16.63], [-0.23, 2.42, 16.61], [-2.01, 6.32, 16.64], [5.52, 6.33, 18.08], [5.18, 9.36, 18.08], [2.73, 7.55, 18.07], [4.48, 7.75, 18.08], [11.21, 1.01, 18.04], [6.94, 1.43, 18.05], [2.0, 9.16, 18.06], [-1.21, 10.21, 18.08], [5.18, 1.6, 18.06], [-4.0, 11.43, 18.09], [4.47, -0.01, 18.09], [4.49, 4.9, 18.03], [0.22, 5.31, 18.04], [2.0, 1.4, 18.04], [-1.2, 2.45, 18.06], [-1.54, 5.48, 18.09], [9.45, 3.68, 18.08], [-2.24, 3.87, 18.09], [-2.23, 8.78, 18.06], [6.93, 9.18, 18.06], [8.72, 5.28, 18.05], [7.92, 1.42, 19.48], [1.52, 10.03, 19.49], [10.71, 0.18, 19.48], [8.96, -0.0, 19.5], [2.23, 6.72, 19.5], [6.51, 6.31, 19.53], [4.7, 10.21, 19.52], [1.2, 5.3, 19.48], [1.52, 2.26, 19.48], [3.99, 4.06, 19.48], [2.24, 3.87, 19.49], [-4.5, 10.59, 19.54], [-0.23, 10.22, 19.52], [4.71, 2.46, 19.49], [7.91, 9.16, 19.5], [8.26, 6.14, 19.49], [-2.74, 7.95, 19.5], [-4.48, 7.75, 19.52], [8.96, 2.84, 19.53], [-0.23, 2.44, 19.49], [-2.01, 6.35, 19.53], [-4.47, 10.88, 3.79], [0.88, 1.54, 3.77], [-0.46, 3.85, 3.82], [-1.78, 6.2, 3.79], [-3.1, 8.53, 3.75], [-1.76, 10.87, 3.8], [3.64, 1.56, 3.83], [2.24, 3.88, 3.86], [0.88, 6.24, 3.76], [-0.45, 8.54, 3.8], [0.89, 10.87, 3.81], [6.29, 1.54, 3.7], [4.95, 3.89, 3.76], [3.56, 6.27, 3.83], [2.25, 8.57, 3.68], [3.59, 10.87, 3.81], [8.96, 1.57, 3.79], [7.6, 3.9, 3.8], [6.26, 6.21, 3.79], [4.91, 8.56, 3.79], [6.29, 10.87, 3.8], [11.62, 1.56, 3.69], [10.3, 3.87, 3.8], [8.93, 6.2, 3.75], [7.61, 8.58, 3.75], [-3.12, 10.1, 5.97], [2.23, 0.8, 5.95], [0.88, 3.12, 6.01], [-0.42, 5.45, 5.94], [-1.78, 7.77, 5.97], [-0.45, 10.11, 6.0], [4.95, 0.8, 5.98], [3.59, 3.1, 6.01], [2.26, 5.45, 5.98], [0.91, 7.78, 5.96], [2.23, 10.11, 5.98], [7.62, 0.81, 5.96], [6.27, 3.11, 5.97], [4.92, 5.42, 5.95], [3.56, 7.79, 5.98], [4.92, 10.09, 6.0], [10.32, 0.79, 5.94], [8.97, 3.14, 5.98], [7.6, 5.45, 5.96], [6.27, 7.78, 5.96], [-5.82, 10.11, 5.97], [12.98, 0.8, 5.96], [11.66, 3.1, 5.98], [10.3, 5.45, 5.96], [-4.47, 7.78, 5.88], [-1.79, 9.36, 8.19], [3.57, 0.04, 8.11], [2.23, 2.33, 8.16], [0.91, 4.68, 8.15], [-0.41, 7.03, 8.13], [0.88, 9.39, 8.21], [6.3, 0.06, 8.19], [4.92, 2.36, 8.26], [3.59, 4.66, 8.15], [2.24, 6.98, 8.22], [3.54, 9.35, 8.18], [8.98, 0.06, 8.18], [7.63, 2.39, 8.15], [6.28, 4.65, 8.15], [4.92, 6.98, 8.09], [6.25, 9.3, 8.19], [4.93, 11.61, 8.18], [10.36, 2.34, 8.13], [8.99, 4.7, 8.17], [7.66, 7.04, 8.13], [-4.47, 9.29, 8.14], [0.88, 0.03, 8.12], [-0.42, 2.34, 8.27], [-1.74, 4.7, 8.09], [-3.16, 7.03, 8.14], [-0.47, 8.65, 10.4], [-1.82, 11.01, 10.31], [3.56, 1.71, 10.51], [2.24, 3.88, 10.28], [0.81, 6.18, 10.5], [2.13, 8.44, 10.28], [6.37, 1.72, 10.33], [4.95, 3.98, 10.5], [3.48, 6.1, 10.49], [4.81, 8.47, 10.29], [9.01, 1.84, 10.24], [7.62, 4.05, 10.55], [6.31, 6.26, 10.18], [7.59, 8.54, 10.47], [6.21, 10.81, 10.38], [11.58, 1.39, 10.32], [10.52, 3.94, 10.28], [9.01, 6.24, 10.44], [-3.14, 8.58, 10.46], [-4.54, 10.82, 10.19], [0.92, 1.47, 10.51], [-0.29, 3.81, 10.5], [-1.8, 6.32, 10.2], [1.44, 11.09, 11.09]], "top_of_the_easiest_route_A": [[5.54, 6.32, 21.01], [5.15, 9.35, 21.0], [2.75, 7.55, 20.96], [4.5, 7.74, 21.07], [11.21, 1.06, 20.9], [6.91, 1.42, 20.9], [2.03, 9.16, 20.9], [-1.2, 10.26, 21.0], [5.16, 1.6, 20.96], [-4.02, 11.43, 21.01], [-2.27, 11.63, 21.07], [4.49, 4.95, 20.89], [0.19, 5.29, 20.89], [2.04, 1.4, 20.89], [-1.2, 2.49, 20.96], [-1.53, 5.52, 21.01], [9.48, 3.67, 21.0], [-2.23, 3.91, 21.07], [-2.25, 8.87, 20.9], [6.88, 9.14, 20.9], [8.8, 5.27, 20.9], [7.87, 1.4, 22.33], [1.57, 10.0, 22.33], [10.71, 0.25, 22.33], [8.96, 0.0, 22.29], [2.17, 6.68, 22.28], [6.59, 6.1, 22.42], [4.6, 10.22, 22.42], [1.18, 5.32, 22.3], [1.52, 2.25, 22.3], [4.01, 4.08, 22.3], [2.24, 3.88, 22.2], [-4.73, 10.64, 22.42], [-0.17, 10.3, 22.42], [4.7, 2.54, 22.28], [7.78, 9.15, 22.37], [8.34, 6.04, 22.37], [-2.68, 8.09, 22.37], [-4.48, 7.76, 22.28], [9.01, 2.75, 22.42], [-0.16, 2.42, 22.28], [-1.86, 6.54, 22.42], [-5.71, 11.63, 1.37], [-0.47, 2.35, 1.54], [-1.8, 4.59, 1.66], [-3.11, 6.84, 1.65], [-4.36, 9.4, 1.65], [3.65, 0.03, 1.66], [2.27, 2.32, 1.72], [0.87, 4.64, 1.72], [-0.51, 6.89, 1.37], [-1.77, 9.26, 1.48], [-0.43, 11.61, 1.4], [4.92, 2.31, 1.54], [3.58, 4.69, 1.72], [2.26, 6.99, 1.54], [0.9, 9.22, 1.62], [8.96, 0.0, 1.68], [7.53, 2.38, 1.62], [6.22, 4.76, 1.37], [4.87, 7.02, 1.66], [3.6, 9.34, 1.4], [11.73, 0.05, 1.62], [10.27, 2.33, 1.4], [8.9, 4.66, 1.48], [7.47, 7.04, 1.65], [6.3, 9.36, 1.48], [5.52, 6.35, 12.3], [5.07, 9.54, 12.35], [2.73, 7.46, 12.34], [4.5, 7.82, 12.38], [11.09, 1.21, 12.37], [6.66, 1.34, 12.41], [2.04, 9.03, 12.38], [-1.27, 10.06, 12.31], [4.97, 1.53, 12.35], [-4.21, 11.33, 12.23], [-2.41, 11.47, 12.28], [4.45, 4.97, 12.27], [0.09, 5.26, 12.28], [1.99, 1.34, 12.25], [-1.28, 2.56, 12.37], [-1.64, 5.56, 12.32], [9.27, 3.65, 12.32], [11.03, 3.94, 12.39], [-2.33, 8.73, 12.32], [6.77, 9.45, 12.44], [8.6, 5.24, 12.27], [7.78, 1.38, 13.68], [1.48, 9.99, 13.66], [10.58, 0.25, 13.69], [8.85, -0.01, 13.61], [2.2, 6.63, 13.77], [6.44, 6.34, 13.77], [4.56, 10.29, 13.81], [1.14, 5.25, 13.68], [1.49, 2.25, 13.66], [3.9, 4.07, 13.67], [2.17, 3.85, 13.58], [-4.56, 10.58, 13.77], [-0.27, 10.14, 13.72], [4.55, 2.45, 13.77], [7.79, 9.24, 13.79], [8.15, 6.14, 13.69], [-2.86, 7.93, 13.71], [-4.63, 7.78, 13.57], [8.81, 2.82, 13.75], [-0.25, 2.47, 13.76], [-2.13, 6.35, 13.78], [5.44, 6.34, 15.19], [5.09, 9.39, 15.2], [2.66, 7.56, 15.17], [4.4, 7.76, 15.16], [11.12, 1.05, 15.18], [6.87, 1.42, 15.18], [1.94, 9.16, 15.15], [-1.26, 10.19, 15.16], [5.13, 1.61, 15.18], [-4.03, 11.45, 15.18], [4.43, -0.01, 15.14], [4.43, 4.9, 15.14], [0.16, 5.3, 15.15], [1.95, 1.41, 15.14], [-1.26, 2.45, 15.18], [-1.59, 5.48, 15.19], [9.37, 3.68, 15.17], [11.13, 3.87, 15.15], [-2.33, 8.78, 15.16], [6.85, 9.2, 15.23], [8.66, 5.3, 15.14], [7.87, 1.42, 16.6], [1.48, 10.02, 16.59], [10.64, 0.2, 16.61], [8.9, -0.0, 16.59], [2.18, 6.72, 16.62], [6.44, 6.32, 16.62], [4.65, 10.23, 16.66], [1.15, 5.29, 16.59], [1.48, 2.26, 16.58], [3.94, 4.07, 16.6], [2.19, 3.88, 16.57], [-4.53, 10.61, 16.63], [-0.28, 10.19, 16.61], [4.66, 2.46, 16.62], [7.87, 9.18, 16.63], [8.19, 6.15, 16.6], [-2.78, 7.94, 16.61], [-4.53, 7.76, 16.59], [8.89, 2.85, 16.62], [-0.27, 2.44, 16.61], [-2.05, 6.34, 16.64], [5.49, 6.34, 18.09], [5.15, 9.37, 18.09], [2.7, 7.57, 18.06], [4.45, 7.76, 18.09], [11.18, 1.03, 18.05], [6.91, 1.44, 18.05], [1.96, 9.17, 18.03], [-1.23, 10.22, 18.07], [5.16, 1.61, 18.06], [-4.02, 11.44, 18.08], [4.45, -0.0, 18.08], [4.47, 4.9, 18.04], [0.19, 5.32, 18.05], [1.97, 1.41, 18.03], [-1.23, 2.46, 18.06], [-1.56, 5.49, 18.09], [9.42, 3.69, 18.07], [-2.27, 3.88, 18.08], [-2.26, 8.79, 18.05], [6.9, 9.2, 18.07], [8.69, 5.29, 18.04], [7.91, 1.42, 19.48], [1.51, 10.03, 19.48], [10.69, 0.18, 19.49], [8.94, 0.0, 19.51], [2.22, 6.73, 19.49], [6.49, 6.32, 19.52], [4.68, 10.21, 19.54], [1.19, 5.3, 19.47], [1.51, 2.27, 19.47], [3.98, 4.07, 19.48], [2.22, 3.88, 19.49], [-4.51, 10.6, 19.53], [-0.24, 10.22, 19.51], [4.69, 2.46, 19.5], [7.9, 9.17, 19.5], [8.24, 6.14, 19.49], [-2.75, 7.96, 19.5], [-4.49, 7.76, 19.51], [8.95, 2.85, 19.52], [-0.24, 2.45, 19.49], [-2.02, 6.36, 19.54], [-4.45, 10.88, 3.8], [0.91, 1.53, 3.77], [-0.45, 3.84, 3.83], [-1.76, 6.19, 3.79], [-3.08, 8.52, 3.75], [-1.75, 10.87, 3.8], [3.65, 1.56, 3.82], [2.27, 3.88, 3.88], [0.91, 6.22, 3.76], [-0.43, 8.51, 3.8], [0.92, 10.85, 3.79], [6.31, 1.53, 3.71], [4.98, 3.88, 3.75], [3.59, 6.25, 3.83], [2.28, 8.56, 3.69], [3.63, 10.85, 3.8], [8.99, 1.56, 3.8], [7.64, 3.89, 3.81], [6.28, 6.21, 3.8], [4.94, 8.55, 3.8], [6.32, 10.87, 3.81], [11.66, 1.54, 3.7], [10.32, 3.85, 3.8], [8.95, 6.2, 3.76], [7.64, 8.57, 3.76], [-3.08, 10.09, 5.95], [2.27, 0.78, 5.97], [0.91, 3.1, 6.01], [-0.39, 5.44, 5.95], [-1.75, 7.75, 5.96], [-0.41, 10.09, 5.97], [4.99, 0.78, 5.98], [3.63, 3.08, 6.01], [2.29, 5.45, 6.01], [0.95, 7.77, 5.96], [2.28, 10.08, 5.96], [7.67, 0.79, 5.95], [6.32, 3.07, 5.98], [4.96, 5.41, 5.95], [3.62, 7.78, 5.99], [4.98, 10.08, 5.97], [10.36, 0.76, 5.95], [9.0, 3.1, 5.99], [7.64, 5.42, 5.95], [6.32, 7.77, 5.98], [-5.76, 10.1, 6.02], [13.04, 0.77, 6.01], [11.68, 3.07, 5.98], [10.34, 5.43, 5.96], [-4.44, 7.77, 5.91], [-1.75, 9.35, 8.15], [3.59, 0.02, 8.13], [2.27, 2.32, 8.15], [0.95, 4.66, 8.16], [-0.37, 7.0, 8.12], [0.93, 9.33, 8.13], [6.35, 0.04, 8.15], [4.99, 2.33, 8.25], [3.64, 4.64, 8.15], [2.28, 6.97, 8.26], [3.64, 9.31, 8.17], [9.04, -0.0, 8.14], [7.72, 2.35, 8.23], [6.33, 4.61, 8.11], [4.99, 6.94, 8.1], [6.35, 9.29, 8.24], [5.01, 11.58, 8.18], [10.4, 2.3, 8.14], [9.04, 4.65, 8.15], [7.69, 6.97, 8.11], [-4.4, 9.32, 8.15], [0.95, -0.04, 8.25], [-0.38, 2.32, 8.27], [-1.71, 4.66, 8.09], [-3.13, 7.01, 8.15], [-0.34, 8.6, 10.37], [-1.77, 10.99, 10.26], [3.64, 1.68, 10.4], [2.3, 3.87, 10.29], [0.88, 6.23, 10.56], [2.2, 8.64, 10.34], [0.99, 10.91, 10.29], [6.47, 1.57, 10.38], [5.02, 3.9, 10.54], [3.54, 6.08, 10.48], [4.85, 8.36, 10.28], [3.79, 10.78, 10.43], [9.12, 1.54, 10.38], [7.72, 3.88, 10.46], [6.34, 6.15, 10.19], [11.77, 1.42, 10.36], [10.55, 3.8, 10.3], [9.1, 6.07, 10.41], [-2.94, 8.54, 10.37], [-6.77, 10.83, 10.69], [1.04, 1.53, 10.42], [-0.24, 3.85, 10.54], [-1.74, 6.24, 10.18], [7.88, 8.45, 10.77]]}, "run_times": ["search for forms and paths on the learned potential PET-MAD, 12 runs (107 to 293 atoms): 2 to 3,439 s each on 8 vCPUs (AMD EPYC, Intel Xeon).", "search for forms and paths on the learned potential PET-MAD, 2 runs (292 to 294 atoms): 12,808 to 27,108 s each on 16 vCPUs (AMD EPYC).", "force constants on the learned potential PET-MAD, from which DFT's optimiser starts, 7 runs (292 to 293 atoms): 123 to 459 s each on 8 vCPUs (Intel Xeon).", "r²SCAN relaxations of forms, paths and saddles in the DFT code, 8 runs (292 to 293 atoms): 22 to 182 s each on one H100.", "r²SCAN single point, with a search for lower electronic states, in the DFT code, 17 runs (107 to 293 atoms): 37 to 153 s each on one H100.", "PBEsol stresses of the perfect crystal, for its lattice, in the DFT code (1 atoms): 6 s on 16 vCPUs (AMD EPYC).", "PBEsol single point, with a search for lower electronic states, in the DFT code, 8 runs (107 to 293 atoms): 22 to 59 s each on one H100.", "RPBE stresses of the perfect crystal, for its lattice, in the DFT code (1 atoms): 5 s on 16 vCPUs (AMD EPYC).", "RPBE single point, with a search for lower electronic states, in the DFT code, 8 runs (107 to 293 atoms): 23 to 59 s each on one H100.", "r²SCAN single point, with a search for lower electronic states, in the DFT code (293 atoms): 112 s on one H200.", "PBEsol single point, with a search for lower electronic states, in the DFT code, 2 runs (108 to 293 atoms): 21 to 47 s each on one H200.", "RPBE single point, with a search for lower electronic states, in the DFT code, 2 runs (108 to 293 atoms): 22 to 56 s each on one H200.", "r²SCAN relaxations of forms, paths and saddles in the DFT code, 5 runs (107 to 108 atoms): 282 to 793 s each on 8 vCPUs (AMD EPYC 9755)."]}